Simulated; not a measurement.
{"property": "hyperfine couplings of a paramagnetic defect, as ESR and ENDOR would see them", "host": "rock-salt MgO", "formula": "MgO", "defect": "a vacancy of Mg next to a vacancy of Mg", "symbol": "v_Mg–v_Mg", "charge": -2, "spin_S": "1", "method": "Every coupling is calculated by DFT, and not measured, in the plane-wave PAW program VASP 6.6.1 (a patched build), with the tensors as in Szász, Hornos, Marsman and Gali (Phys. Rev. B 88, 075202). Each is under its method's name: the screened hybrid HSE06; DD-PBE0, an unscreened hybrid with a share of 1/ε∞ = 0.333 of exact exchange (with ε∞ from r²SCAN in our DFT code); the meta-GGA r²SCAN; or the GGA PBEsol. With less exact exchange a trapped carrier tends to spread further. The cell has 160 sites, on r²SCAN's lattice from our DFT code, with the Γ point alone, a cutoff of 405 eV and the PAW files Mg_pv and O. The starting structure and the spin came from an earlier search over sites, shapes and spins, in r²SCAN and HSE06 in our DFT code. HSE06 relaxed it at that spin, aiming at forces under 0.05 eV/Å. Each method was then made self-consistent at that one structure and spin, from HSE06's orbitals. The contact term includes VASP's perturbative term for the core's polarisation at O, which VASP finds with a GGA's potential in every method. It leaves out the frozen core's polarisation at Mg. No zero-field splitting is given, since this method can't give one for spins on heavier atoms or on separate anions. The calculation is scalar-relativistic, with no spin–orbit coupling, and so has no g shift and no orbital term. It has no vibrations either. Nuclear spins, moments and abundances are from EasySpin's table, after Stone (IAEA INDC(NDS)-0658 and 0650).", "lab_check": "For nuclei other than transition-metal guests' own, the method passed its check against 73 measured couplings of 45 centres: HSE06's median error in a coupling's size was 7%, with 65 within 30%. DD-PBE0's was 7%, r²SCAN's 10% and PBEsol's 19%. HSE06's median error in 16 measured quadrupole couplings' sizes was 8%, and 58 of 71 centres had the point group of their source's model. Signs weren't checked, and many of the measured values were read from abstracts or from others' tables. Another 8 measured centres have no finished calculation.", "known_error": "In tests in HSE06 on a few centres, the largest coupling of the atom with the most spin changed by up to 7% in a cell twice as large (5 centres, in SiC, AlN, Si₃N₄ and HfO₂), by up to 3% with a higher cutoff and finer grids (9 centres), and by under 1% when relaxed further (10). In the first two of those tests, weaker couplings changed by up to 11% and 6%. All of those were at the Γ point. For five more centres in smaller cells of InGaZnO₄, In₂O₃ and ZnO, three of them at a mean-value point, the higher cutoff and finer grids changed none by over 4%. In narrower gaps the spin reaches further, and the errors are larger: for Se⁺ in Si, in PBEsol, 512 sites on a mesh changed the nearest Si's coupling by about 20%, and a weaker one by over a factor of two. Each PAW file was tested on a few small radicals or free ions, against all-electron X2C in PySCF in the same functional, with the coupling's operator by our own code. Each isotope below has VASP's error in a for the worst test with s-like spin, and for the worst with pure p or d spin, whose a comes from polarisation alone, where there was such a test. Those errors are percentages of the all-electron HSE06 value, and a positive one lies on the side away from zero. With p or d spin, much of r²SCAN's and PBEsol's difference from HSE06 in a is this error in the core's treatment, so b and the atoms' spins compare the functionals more fairly. The field gradients weren't tested in that way. Quadrupole couplings of B, Zn, Ga, Ge and In may be somewhat off. Searching 61 defects again, with three times the random moves, found a lower state at 7 of their 183 stable charges (4%).", "definitions": "Couplings are for H = S·A·I, with the state's whole spin S, and include the sign of the isotope's magnetic moment. The isotropic part a is the contact term. The axial part b is half of the dipolar principal value of largest size, so an axial tensor has a + 2b along its axis and a − b across it. At g = 2, 28.0 MHz splits a line by 1 mT. Vzz is the electric field gradient's principal value of largest size, and η is |Vxx − Vyy|/|Vzz|. In the methods other than HSE06, b and Vzz are from the principal values whose axes lie nearest to HSE06's. An atom's spin is the net spin, in electrons, of all the space that is nearer to it than to any other atom, so a vacancy's is shared among its neighbours. The parts by angular momentum are those within its PAW sphere, which misses much of a diffuse orbital and can take in some of a neighbour's. Places are in Å from the defect's middle. They and the axes are in the Cartesian frame of the primitive cell below. A small v is a vacancy.", "structure_in_HSE06": {"in_words": "A 6-fold site of Mg is empty. A 6-fold site of Mg is empty. The two empty sites are 2.97 Å apart.", "atoms_as_element_x_y_z_spin": ["O -1.04 -1.04 -2.21 0.03", "O 1.03 1.04 -2.21 0.03", "O -1.03 -1.04 2.21 0.03", "O 1.04 1.04 2.21 0.03", "O 3.31 1.06 0.00 0.00", "O -3.31 -1.06 0.00 0.00", "O -1.06 -3.31 0.00 0.00", "O 1.06 3.31 0.00 0.00", "O 1.21 -1.22 0.00 0.83", "O -1.21 1.22 0.00 0.83", "Mg 3.08 1.05 -2.03 0.00", "Mg -3.08 -1.05 2.04 0.00", "Mg -3.09 -1.05 -2.04 0.00", "Mg 1.05 3.09 2.04 0.00", "Mg 3.09 1.05 2.04 0.00", "Mg -1.05 -3.09 -2.04 0.00", "Mg 1.05 3.09 -2.04 0.00", "Mg -1.05 -3.09 2.04 0.00", "Mg 3.10 3.10 0.00 0.00", "Mg -3.10 -3.10 0.00 0.00", "Mg 1.00 -1.00 -2.08 0.00", "Mg -1.00 1.00 2.08 0.00", "Mg 1.01 -1.01 2.09 0.00", "Mg -1.01 1.01 -2.09 0.00"]}, "spin_on_all_atoms_by_element": {"HSE06": {"Mg": -0.01, "O": 2.01}, "DD-PBE0": {"Mg": -0.01, "O": 2.01}, "r²SCAN": {"Mg": -0.02, "O": 2.02}, "PBEsol": {"Mg": -0.01, "O": 2.01}}, "isotopes": {"¹⁷O": {"I": "5/2", "γ/2π_MHz/T": -5.774, "Q_barn": -0.0256, "natural_abundance_percent": 0.038, "tests_on_radicals": {"with s-like spin": {"all_electron_a_in_HSE06_MHz": -275, "VASP's_error_percent": {"HSE06": 3, "r²SCAN": 15, "PBEsol": 6}}, "with pure p spin": {"all_electron_a_in_HSE06_MHz": -58.8, "VASP's_error_percent": {"HSE06": 5, "r²SCAN": 69, "PBEsol": 19}}, "VASP's_error_in_b_in_HSE06_percent": 2}}, "²⁵Mg": {"I": "5/2", "γ/2π_MHz/T": -2.608, "Q_barn": 0.199, "natural_abundance_percent": 10.0, "tests_on_radicals": {"with s-like spin": {"all_electron_a_in_HSE06_MHz": -177, "VASP's_error_percent": {"HSE06": 0, "r²SCAN": -6, "PBEsol": 0}}, "VASP's_error_in_b_in_HSE06_percent": 1}}}, "about_the_shells": "No symmetry was imposed on the runs. The approximate point group has those of the crystal's operations that keep the nearby atoms within 0.07 Å (0.2 Å in a flexible network, if its bonds match), and the main spins and their couplings within 15%, in HSE06 or on a mesh if one was run. Spins and tensors are averaged over it, since the supercell and its k-point often have less symmetry than the defect. Where they split like nuclei by more than that, the group found is too low. A shell is the nuclei of one element that lie about as far from the defect's middle and whose principal values match within about 5% of the largest, by symmetry or by chance. Its values are their mean, and its place, neighbours and axis are those of one of them. Only the defect's own atoms, those with the most spin and the most strongly coupled are given, and none that lies nearly as close to the defect's image in the next cell. The values are for one frozen structure, whose spin can be gathered on fewer atoms than ESR finds. A real centre that hops or tunnels between like distortions shows their average, and one on another of the host's sites may differ.", "approximate_point_group": "D2h", "shells": [{"nucleus": "¹⁷O", "count": 2, "role": "the one with the most spin in HSE06", "place_Å": "1.21 -1.22 0.00", "neighbours": "4 Mg at 2.04 to 2.11 Å", "spin_on_each_atom": {"HSE06": 0.826, "DD-PBE0": 0.867, "r²SCAN": 0.73, "PBEsol": 0.588}, "spin_in_its_sphere_in_HSE06": {"s": 0.012, "p": 0.657}, "isotropic_a_MHz": {"HSE06": -21.2, "DD-PBE0": -24.0, "r²SCAN": -42.7, "PBEsol": -11.7}, "core's_part_of_a_in_HSE06_MHz": 51.2, "axial_b_MHz": {"HSE06": -61.3, "DD-PBE0": -63.9, "r²SCAN": -54.9, "PBEsol": -43.2}, "principal_values_in_HSE06_MHz": [-144, 40.1, 40.0], "axis_of_b_in_HSE06": "0.71 -0.71 0.00", "quadrupole_coupling_eQVzz/h_MHz": {"HSE06": -15.5, "DD-PBE0": -16.3, "r²SCAN": -13.6, "PBEsol": -10.3}, "η_in_HSE06": 0.1}, {"nucleus": "¹⁷O", "count": 2, "place_Å": "3.11 -3.11 0.01", "from_the_nearest_atom_with_the_most_spin_Å": 2.68, "neighbours": "6 Mg at 2.09 to 2.16 Å", "spin_on_each_atom": {"HSE06": 0.102, "DD-PBE0": 0.085, "r²SCAN": 0.118, "PBEsol": 0.128}, "spin_in_its_sphere_in_HSE06": {"s": 0.003, "p": 0.091}, "isotropic_a_MHz": {"HSE06": -9.31, "DD-PBE0": -9.97, "r²SCAN": -11.7, "PBEsol": -5.95}, "core's_part_of_a_in_HSE06_MHz": 7.35, "axial_b_MHz": {"HSE06": -8.8, "DD-PBE0": -7.5, "r²SCAN": -9.86, "PBEsol": -10.1}, "principal_values_in_HSE06_MHz": [-26.9, -0.51, -0.5], "axis_of_b_in_HSE06": "0.71 -0.71 0.00", "quadrupole_coupling_eQVzz/h_MHz": {"HSE06": -1.93, "DD-PBE0": -1.61, "r²SCAN": -2.11, "PBEsol": -2.12}, "η_in_HSE06": 0.27}, {"nucleus": "¹⁷O", "count": 4, "place_Å": "-1.04 -1.04 -2.21", "from_the_nearest_atom_with_the_most_spin_Å": 3.16, "neighbours": "5 Mg at 2.01 to 2.06 Å", "spin_on_each_atom": {"HSE06": 0.025, "DD-PBE0": 0.018, "r²SCAN": 0.051, "PBEsol": 0.077}, "spin_in_its_sphere_in_HSE06": {"s": 0.001, "p": 0.023}, "isotropic_a_MHz": {"HSE06": -1.82, "DD-PBE0": -1.75, "r²SCAN": -3.56, "PBEsol": -2.07}, "core's_part_of_a_in_HSE06_MHz": 1.84, "axial_b_MHz": {"HSE06": -1.94, "DD-PBE0": -1.49, "r²SCAN": -3.5, "PBEsol": -4.67}, "principal_values_in_HSE06_MHz": [-5.7, 0.61, -0.37], "axis_of_b_in_HSE06": "0.27 0.27 0.93", "quadrupole_coupling_eQVzz/h_MHz": {"HSE06": 0.96, "DD-PBE0": 1.04, "r²SCAN": 0.6, "PBEsol": 0.32}, "η_in_HSE06": 0.11}, {"nucleus": "²⁵Mg", "count": 4, "place_Å": "3.23 -0.95 0.00", "from_the_nearest_atom_with_the_most_spin_Å": 2.04, "neighbours": "6 O at 2.01 to 2.16 Å", "spin_on_each_atom": {"HSE06": 0.001, "DD-PBE0": 0.002, "r²SCAN": 0.0, "PBEsol": 0.001}, "spin_in_its_sphere_in_HSE06": {"s": -0.001, "d": 0.001}, "isotropic_a_MHz": {"HSE06": 1.56, "DD-PBE0": 1.38, "r²SCAN": 1.45, "PBEsol": 1.23}, "axial_b_MHz": {"HSE06": -0.38, "DD-PBE0": -0.4, "r²SCAN": -0.32, "PBEsol": -0.25}, "principal_values_in_HSE06_MHz": [1.94, 1.93, 0.81], "axis_of_b_in_HSE06": "1.00 0.07 0.00", "quadrupole_coupling_eQVzz/h_MHz": {"HSE06": -2.63, "DD-PBE0": -2.77, "r²SCAN": -2.56, "PBEsol": -3.02}, "η_in_HSE06": 0.38}, {"nucleus": "²⁵Mg", "count": 4, "place_Å": "1.01 -1.01 2.09", "from_the_nearest_atom_with_the_most_spin_Å": 2.11, "neighbours": "6 O at 2.04 to 2.16 Å", "spin_on_each_atom": {"HSE06": -0.004, "DD-PBE0": -0.004, "r²SCAN": -0.005, "PBEsol": -0.004}, "spin_in_its_sphere_in_HSE06": {"s": -0.001, "p": -0.001}, "isotropic_a_MHz": {"HSE06": 1.17, "DD-PBE0": 1.11, "r²SCAN": 1.28, "PBEsol": 1.3}, "axial_b_MHz": {"HSE06": -0.15, "DD-PBE0": -0.16, "r²SCAN": -0.11, "PBEsol": -0.09}, "principal_values_in_HSE06_MHz": [1.36, 1.27, 0.88], "axis_of_b_in_HSE06": "0.01 -0.01 1.00", "quadrupole_coupling_eQVzz/h_MHz": {"HSE06": 5.1, "DD-PBE0": 5.37, "r²SCAN": 4.4, "PBEsol": 3.33}, "η_in_HSE06": 0.04}], "agreement_between_methods": {"about": "Each is against HSE06. The overlap is 1 − Σ|s − s′|/Σ(|s| + |s′|) over all atoms, and is 1 where their spins are the same. The counts and the mean are over the shells above that have a principal value of 5 MHz or more in HSE06, and the mean is of the changes' sizes, in the principal value whose axis lies nearest to that of HSE06's largest.", "DD-PBE0": {"overlap_of_the_atoms'_spins": 0.96, "shells_with_the_same_sign_of_a": "3 of 3", "same_strongest_shell": true, "mean_change_in_the_largest_principal_value_percent": 10}, "r²SCAN": {"overlap_of_the_atoms'_spins": 0.9, "shells_with_the_same_sign_of_a": "3 of 3", "same_strongest_shell": true, "mean_change_in_the_largest_principal_value_percent": 36}, "PBEsol": {"overlap_of_the_atoms'_spins": 0.77, "shells_with_the_same_sign_of_a": "3 of 3", "same_strongest_shell": true, "mean_change_in_the_largest_principal_value_percent": 45}}, "host_crystal": {"space_group": "Fm-3m", "primitive_cell_Å": ["2.1019 -2.1019 0.0000", "-2.1019 0.0000 -2.1019", "2.1019 2.1019 0.0000"], "supercell_matrix": [[1, 4, 5], [-1, -2, 3], [3, -2, -1]], "nearest_image_Å": 12.6}, "run_times": ["a rough start in PBEsol or PBEsol+U, an HSE06 relaxation, and the couplings in HSE06 and then in the three other methods, in VASP (158 atoms): 4,697 s on 16 vCPUs (AMD EPYC)."]}